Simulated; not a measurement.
{"formula": "Mn6Ga29", "space_group": "P-1", "property": "pair of antisites", "of": {"defect": "Ga and Mn on each other's sites", "charge": 0}, "method": {"name": "r²SCAN supercell, relaxed in a fixed cell", "program": "dft", "known_error": "It wasn't checked against measurement; in our tests larger cells changed it by up to 0.52 eV, and may change it by more where the two atoms aren't neighbours or leave their sites."}, "notes": ["An element's sites are numbered in the order in which the structure lists them.", "The remaining notes are on the crystal's structure and ground state.", "r²SCAN can give a metal moments that are too large, or that the real one lacks, and can choose the wrong order."], "caution": "Some of these results are doubtful; see the notes after them.", "values": {"energy_to_exchange_two_nearby_atoms_eV": null}, "structure": {"cell": {"a": 6.241, "b": 9.999, "c": 18.687, "alpha": 90.68, "beta": 91.03, "gamma": 90.56}, "sites": [["Mn", "2i", 0.0018, 0.3361, 0.335], ["Mn", "2i", 0.0052, 0.6546, 0.0033], ["Mn", "2i", 0.0103, 0.3515, 0.6734], ["Mn", "2i", 0.4834, 0.1532, 0.8281], ["Mn", "2i", 0.497, 0.8452, 0.4948], ["Mn", "2i", 0.499, 0.1585, 0.1644], ["Ga", "2i", 0.0129, 0.0708, 0.3401], ["Ga", "2i", 0.0353, 0.4994, 0.5634], ["Ga", "2i", 0.0542, 0.5025, 0.8967], ["Ga", "2i", 0.064, 0.4883, 0.228], ["Ga", "2i", 0.0538, 0.8958, 0.0247], ["Ga", "2i", 0.1378, 0.1409, 0.7276], ["Ga", "2i", 0.1881, 0.0021, 0.5207], ["Ga", "2i", 0.1865, 0.9941, 0.8534], ["Ga", "2i", 0.192, 0.9943, 0.1791], ["Ga", "2i", 0.218, 0.7809, 0.4043], ["Ga", "2i", 0.2416, 0.2417, 0.079], ["Ga", "2i", 0.2461, 0.7504, 0.7522], ["Ga", "2i", 0.2532, 0.2565, 0.4234], ["Ga", "2i", 0.2485, 0.7582, 0.5825], ["Ga", "2i", 0.2469, 0.2451, 0.5898], ["Ga", "2i", 0.248, 0.2447, 0.2498], ["Ga", "2i", 0.2581, 0.2561, 0.9156], ["Ga", "2i", 0.2629, 0.7438, 0.2506], ["Ga", "2i", 0.2523, 0.7446, 0.9173], ["Ga", "2i", 0.2814, 0.7175, 0.0951], ["Ga", "2i", 0.3083, 0.4985, 0.3515], ["Ga", "2i", 0.317, 0.5182, 0.6754], ["Ga", "2i", 0.3178, 0.4921, 0.0225], ["Ga", "2i", 0.3211, 0.3618, 0.7821], ["Ga", "2i", 0.4258, 0.011, 0.396], ["Ga", "2i", 0.4419, 0.6057, 0.4792], ["Ga", "2i", 0.447, 0.9951, 0.0622], ["Ga", "2i", 0.464, 0.9859, 0.727], ["Ga", "2i", 0.4749, 0.4272, 0.1635]], "relaxed_in": "r²SCAN", "starting_structure": "a calculated one from the Materials Project"}, "ground_state": {"method": "r²SCAN", "program": "dft", "energy_above_hull_meV_per_atom": 51, "magnetic_order": "antiferromagnetic"}, "notes_on_the_results": {"notes": ["Those differ slightly, which adds to the error of any difference between the runs, and can by itself fail a check.", "Its energy isn't settled. Of the 87 atoms over 5.0 Å away, it moves 1 by more than the 0.5 Å that is allowed. The largest such move is Ga's 0.56 Å, so the supercell may be too small for it, or the crystal unstable. A pair that lies 0.87 eV above the cheapest fails a check. Of the 89 atoms over 5.0 Å away, it moves 6 by more than the 0.5 Å that is allowed. The largest such move is Ga's 1.56 Å, so the supercell may be too small for it, or the crystal unstable. It changes the moments of atoms over 5.0 Å away by up to 0.6 μB, so the supercell has left the crystal's magnetic state. In a supercell of 140 atoms that repeats every 11.7 Å, the calculation gave 1.84 eV for the exchange of Ga3–Mn3 (4.42 Å). The cell's net moment changed by 3.36 μB. A lone swap's energy in this crystal may be very different, so nothing here counts as a value. A learned potential (PET-OMat) gave DFT its first guess. Ga18–Mn1 (4.68 Å), Ga28–Mn3 (4.75 Å), Ga29–Mn6 (2.69 Å) and Ga29–Mn6 (7.44 Å) don't count, since on relaxing one of the two atoms goes back to its own site, or to another site of its element, or a like atom takes the site that it left."]}, "run_times": {"this_property": ["Choice of a supercell, 2 runs: 1 to 2 s each on 16 vCPUs (Intel Xeon).", "The learned potential PET-OMat, relaxations of a supercell with an antisite pair, 2 runs (140 atoms): 3.6 min (6 defect positions) and 19 min (239 defect positions) on 16 vCPUs (Intel Xeon).", "r²SCAN relaxation in a fixed cell, 33 runs (140 atoms, 12 k-points, spin-polarised): from 20 s (5 steps) to 56 s (16 steps) on one H100 GPU, summing to 18 min.", "r²SCAN relaxation in a fixed cell, 81 runs (140 atoms, 12 k-points, spin-polarised): from 8.0 min (6 steps) to 62 min (11 steps) on 16 vCPUs, summing to 34 h.", "r²SCAN single point, 72 runs (140 atoms, 12 k-points, spin-polarised): 4.8 to 18 min each on 16 vCPUs, summing to 12 h.", "r²SCAN single point, 28 runs (spin-polarised): from 8 s (70 atoms, 24 k-points) to 72 s (140 atoms, 75 k-points) on one H100 GPU, summing to 8.4 min.", "r²SCAN single point, 6 runs (spin-polarised): from 11 min (70 atoms, 150 k-points) to 57 min (140 atoms, 75 k-points) on 32 vCPUs, summing to 3.6 h.", "r²SCAN relaxation in a fixed cell, unfinished, 4 runs (140 atoms, 12 k-points, spin-polarised): 5.0 h each on 32 vCPUs, summing to 20 h.", "r²SCAN relaxation in a fixed cell (140 atoms, 12 k-points, spin-polarised, 9 steps): 3.8 h on 32 vCPUs (AMD EPYC).", "r²SCAN relaxation in a fixed cell, with its SCF unconverged, 2 runs (140 atoms, 12 k-points, spin-polarised): 5.9 to 16 min each on one H100 GPU.", "r²SCAN relaxation in a fixed cell, with its SCF unconverged, 2 runs (140 atoms, 12 k-points, spin-polarised): 2.6 to 7.3 h each on 32 vCPUs (Intel Xeon).", "r²SCAN relaxation in a fixed cell, out of memory, 2 runs (140 atoms, 12 k-points, spin-polarised): 5 s each on 32 vCPUs (Intel Xeon).", "Together these used 1931 vCPU-hours and 48 min of an H100.", "Its runs, timed or not, include those on the perfect crystal."]}}